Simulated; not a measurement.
{"formula": "NbMn2Ga5", "space_group": "I4/mmm", "property": "plasma frequency and Fermi velocity", "method": {"name": "r²SCAN", "program": "The DFT code and BoltzTraP2 26.3.1", "known_error": "In our tests on 28 metals, its plasma frequencies missed the measured ones by 13% in the median and were mostly too high, most of all in the magnets Fe and FeSn, at 1.7 and 2.6 times the measured."}, "notes": ["BoltzTraP2 interpolated the bands from 387 irreducible k-points. The sums over the Fermi surface are at 300 K, without spin–orbit coupling. The plasma frequency is Drude's, unscreened. All electrons are taken to have one mean free path λ, which isn't calculated. Correlations that make electrons heavier are left out.", "These are the figures of the magnetic order that is given, and can change much with that order.", "The remaining notes are on the crystal's structure and ground state.", "r²SCAN can give a metal moments that are too large, or that the real one lacks, and can choose the wrong order."], "values": {"plasma_frequency_eV": 3.44, "rms_fermi_velocity_1e5_m_per_s": 4.0, "resistivity_times_mean_free_path_1e-16_ohm_m2": 17.9, "lowest_plasma_frequency_eV": 3.07, "highest_plasma_frequency_eV": 3.61, "resistivity_times_mean_free_path_along_best_axis_1e-16_ohm_m2": 16.3, "resistivity_times_mean_free_path_along_worst_axis_1e-16_ohm_m2": 22.2, "spin_polarisation_of_current_percent": 10}, "structure": {"cell": {"a": 3.861, "c": 15.778}, "sites": [["Nb", "2a", 0, 0, 0], ["Mn", "4e", 0, 0, 0.2453], ["Ga", "2b", 0, 0, 0.5], ["Ga", "8g", 0, 0.5, 0.1358]], "relaxed_in": "r²SCAN", "starting_structure": "a calculated one from the Alexandria database"}, "ground_state": {"method": "r²SCAN", "program": "dft", "energy_above_hull_meV_per_atom": 57, "magnetic_order": "ferromagnetic"}, "notes_on_the_results": {"notes": ["The plasma frequency is 3.61 eV in the ab plane and 3.07 along c, with a root mean square of 3.44.", "The resistivity times λ is 16.3 × 10⁻¹⁶ Ω m² in the ab plane and 22.2 along c, with a harmonic mean of 17.9.", "The mean plasma frequency is 2.56 eV for the majority spin and 2.30 eV for the minority spin, which add in squares. In these sums the two spins have 0.19 and 0.22 states per eV and atom, with root-mean-square velocities of 4.36 and 3.66 × 10⁵ m/s. With one relaxation time, the current's spin polarisation is 10%, in favour of the majority spin."]}, "run_times": {"this_property": ["r²SCAN single point with band energies, 5 runs (8 atoms, 784 k-points, spin-polarised): from 10 s (bands at 65 k-points) to 21 s (bands at 320 k-points) on 16 vCPUs (AMD EPYC), summing to 78 s.", "BoltzTraP2, band interpolation and Boltzmann transport, 3 runs (8 atoms, 10 bands): from 7 s (65 irreducible k-points) to 9 s (387 irreducible k-points) on 4 vCPUs (AMD EPYC), summing to 23 s.", "Together these used 22 vCPU-minutes."]}}